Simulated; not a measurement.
{"formula": "CuCoS2", "space_group": "P2_1/m", "property": "refractive index and optical absorption", "method": {"name": "r²SCAN by independent particles, moved to HSE06's gap, without excitons, local fields, phonons or spin–orbit coupling", "program": "dft", "known_error": "In our tests on 54 crystals with direct gaps over 1.2 eV, it missed the refractive index measured below the gap by 3% on average, while Abbe numbers were about a quarter too high, and absorption near the edge was often only half the measured."}, "notes": ["The onsets share the error of HSE06's gap. In our tests on eight compounds of Cr, Fe, Co or Ni without moments, HSE06's gap was always wider than the measured one, by 0.5 to 2.3 eV, about as much as it lay above plain r²SCAN's.", "Coordinates of k are in the reciprocal axes of the conventional cell.", "The remaining notes are on the crystal's structure and ground state.", "r²SCAN puts Cu's and Ag's filled d levels too high, so such a compound's gap is typically 0.6 to 1.1 eV too narrow, and can close."], "caution": "Some of these results are doubtful; see the notes after them.", "values": {"refractive_index_at_long_wavelengths": 3.32, "electronic_permittivity": 11.0, "refractive_index_at_589_nm": 4.55, "refractive_index_at_589_nm_by_polarisation": {"along b": 4.33, "at 10° from c": 4.47, "nearly perpendicular to the bc plane": 4.84}, "birefringence_at_long_wavelengths": 0.074, "birefringence_at_589_nm": 0.506, "abbe_number": null, "onset_of_direct_absorption_at_1_per_μm_eV": 2.06, "onset_above_band_gap_eV": 0.78, "onset_of_direct_absorption_at_10_per_μm_eV": 2.18, "direct_absorption_at_589_nm_per_μm": 3.3, "efficiency_of_an_ideal_solar_cell_0.5_μm_thick_by_direct_absorption_percent": 12.0}, "structure": {"cell": {"a": 5.817, "b": 3.355, "c": 6.847, "beta": 106.46}, "sites": [["Cu", "2e", 0.1996, 0.25, 0.0021], ["Co", "2e", 0.7503, 0.25, 0.4941], ["S", "2e", 0.1367, 0.25, 0.6774], ["S", "2e", 0.3528, 0.25, 0.3268]], "relaxed_in": "r²SCAN", "starting_structure": "a calculated one from the Alexandria database"}, "ground_state": {"method": "r²SCAN", "program": "dft", "energy_above_hull_meV_per_atom": 58, "magnetic_order": "none"}, "notes_on_the_results": {"notes": ["Every transition is moved up by 0.94 eV, which makes the least direct gap 1.97 eV, as in HSE06. The band gap in HSE06 is 1.28 eV, and without phonons nothing is absorbed between the two.", "The transition across r²SCAN's least direct gap, at a point near k = (0.21, 0.21, 0.29), is weak: its Kane energy 2|p|²/m is 0.02 eV, as a mean over polarisations. The first transition at that point whose mean Kane energy is 1 eV or more lies 1.33 eV higher.", "The polarisations' onsets lie close together: their spread, from where one reaches 1 per μm to where all do, is 0.05 eV.", "Up to 9 eV, the mean ε₂, smoothed by 0.1 eV, has peaks of 17 at 3.3 eV and 4.8 at 8.4 eV.", "Light of 589 nm lies above the direct gap, so the index there is the real part of a complex one, which we haven't tested and which can change fast with the wavelength. The mean index rises by 0.3023 from 656 to 486 nm, for an Abbe number of 11.8, which doesn't count, since the crystal absorbs at or near those wavelengths.", "Sunlight (AM1.5G) offers 36.3 mA/cm² above the band gap of 1.28 eV, of which a film 500 nm thick on a mirror, with no reflection at its front, absorbs 13.6 by direct transitions. With only the radiative loss of a perfect absorber with that gap, a film's efficiency would be 12.0%. With so indirect a gap a real film also absorbs with a phonon's help, as silicon does, and could be far more efficient.", "If this gap lies between the filled and the empty d levels of Co, HSE06 may overstate it, since in pyrite it sets such levels over 1 eV farther apart than GW does (Zhang and Jiang, 2021, Front. Chem. 9, 747972). The onsets would then be too high, and the index too low."]}, "run_times": {"this_property": ["HSE06 single point with band energies (8 atoms, 120 k-points, bands at 8 k-points): 18 s on 16 vCPUs (AMD EPYC).", "r²SCAN single point with independent-particle optics (8 atoms, 270 k-points, 85 bands, k·p interpolation between the k-points): 61 s on 4 vCPUs (AMD EPYC).", "r²SCAN single point with independent-particle optics (8 atoms, 270 k-points, 1 k-point for the optics, 22 empty bands): 25 s on 4 vCPUs (AMD EPYC).", "Together these used 11 vCPU-minutes."]}}